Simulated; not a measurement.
{"property": "core-level binding energies and their shifts (XPS)", "surface": "bare W(110)", "species": "SiMe3(NHSiMe3) (hexamethyldisilazane), after a reaction on the surface. It is split into C5H16NSi2 (bonded to the surface's W) and CH3 (bonded to the surface's W). Within the adsorbate 1 Si–C bond opened.", "structure_from": "r²SCAN+rVV10 in our DFT code relaxed it, after a search with a learned potential. That search was for the whole adsorbate and met this product on the way, so other products may lie lower, and the barrier to it wasn't calculated. In that functional it lies at -2.49 eV from the clean slab and the free adsorbate.", "series": ["Core levels of the products of the adsorption of trimethylsilyl compounds, Me3SiX, on bare W(110), changing the group X", "Core levels of the products of the adsorption of SiMe3(NHSiMe3) on the close-packed faces of bare metals, changing the metal", "Core levels of the products of the adsorption of SiMe3(NHSiMe3) on the metals, nitrides and oxides that meet in selective deposition, changing the surface"], "slab": "The slab was cut from the bulk crystal, with 4 atomic layers. The lowest 2 are held at the bulk's places. Here its cell has 64 W, 2 Si, 6 C, 19 H and N in all, on 1.13 nm², which makes 0.88 of the added species per nm².", "definition": "A binding energy is the energy that takes one electron out of that atom's core shell, with the other electrons relaxed and the nuclei held, as in the main line of an X-ray photoelectron spectrum (XPS). It counts from the Fermi level. For a shift from a gas, the clean face's work function is added. A shift is this line less the other, so that a positive one is a higher binding energy. Its initial-state part is the change in the depth of the shell's Kohn–Sham level without a hole, and its final-state part is the rest, which is negative where the hole is better screened. Satellites, multiplets and vibrations are left out.", "method": "Plane-wave PAW DFT in VASP 6.6.1, in r²SCAN, RPBE and PBEsol, all on that one structure, with a cutoff of 450 eV, real-space projectors, Gaussian smearing of 0.15 eV, a Γ-centred 3×3 mesh, and the Coulomb kernel cut off across the vacuum. The PAW files are W_sv_GW, Si_GW, C, H and N_GW. Each energy is the difference of two self-consistent total energies, with and without the hole (ΔSCF). The hole is spherical and has no spin, and the rest of the core is frozen. The runs have no spin. The electron goes to the Fermi level. Our own classical correction, for a charge and its mirror image with the calculated dipole, takes out the repulsion of the hole's periodic images. Charges are Bader's, from critic2, and count the hole's own. They're only a rough guide to a shift, since a hole makes its atom's basin swell, and the border between two atoms of one element moves easily. So a species' gain of Bader electrons overstates what the hole draws from the slab, most of all where its atom is bonded to the surface. A bond here is a distance within about 0.4 Å of the sum of two covalent radii. For H that is 0.3 Å, so a line's fragment may be named without an H that bridges to the surface.", "scale": "The calculation gives only differences, so each functional is made to match one measured line of each element, which no shift depends on: Si 2p3/2 at 107.1 eV in SiH4 gas (our estimate from the 107.3 eV that Ozaki et al., 2016 give for Si 2p, which we take for the doublet's centre); N 1s at 405.52 eV in NH3 gas (as given by Jana and Herbert, 2023); C 1s at 290.84 eV in CH4 gas (as given by Wang and Chong, 2025); W 4f7/2 at 31.4 eV from the Fermi level in tungsten (as given by the X-Ray Data Booklet).", "known_errors": "Our lab check was on faces of metals, clean and with atoms or small molecules. r²SCAN missed 19 measured shifts of the substrate's own top atoms by 0.07 eV on average, or 20% of their mean size (RPBE by 0.06 eV and PBEsol by 0.06 eV), and by 0.1 at most, and had the right sign in 15 of the 15 of 0.2 eV or more. It missed 34 binding energies by 0.20 eV on average, or 0.05% (RPBE by 0.26 eV and PBEsol by 0.27 eV), and by 0.7 at most. In a change of those from one species or surface to another it missed by 0.29 eV, or 23% of the changes' mean size. That met our own marks. It had no case like this one, with such a species on this sort of substrate, so these values' errors may be larger. On the molecules by which we chose the PAW files, r²SCAN's shifts differed on average from those of all-electron PySCF, whose whole core relaxes, by 0.18 eV for Si (7%; 6 molecules; 0.11 eV in the final-state part alone), 0.04 eV for N (1%; 8 molecules; 0.02 eV in the final-state part alone), 0.05 eV for C (1%; 10 molecules; 0.03 eV in the final-state part alone) and 0.07 eV for W (1%; 4 molecules; 0.03 eV in the final-state part alone). In tests on Al, Cu or Ru, a line moved by 0.02 eV on average and 0.07 at most with the holes twice as far apart, at the same coverage (6 holes, in PBEsol); by 0.01 eV on average and 0.02 at most with a finer k-mesh (6 holes, in PBEsol); by 0.04 eV on average and 0.14 at most with a cutoff of 600 eV and exact projectors (6 holes, in r²SCAN). At the top of a tall species the holes' distance moved one by 0.11 eV. No thicker slab of a metal was tested. No shift of a surface species from a free molecule was checked against measurements, and such a one also has the error of the face's vacuum level. The lines are for this coverage, and include the field of the species in the other cells. In three PBEsol tests outside metals, a quarter of the coverage moved a line by 0.14 to 0.37 eV, or 14 to 27% of the species' change to the vacuum level. A line also depends on its structure: bonds 0.02 Å shorter moved one molecule's Hf 4f by 0.22 eV.", "not_calculated": "The lines of 1 further sort of atom in or beside the species.", "substrate": {"about": "Its own lines are of a hole in a supercell of 64 atoms of the bulk crystal, at the slab's calculated lattice. The scales' crystals have lattices of their own, so even a pure metal's line can differ a little from the one that sets its scale.", "binding_energy_eV": {"W 4f7/2": {"r²SCAN": 31.39, "RPBE": 31.39, "PBEsol": 31.39}}, "clean_face's_work_function_eV": {"r²SCAN": 4.92, "RPBE": 4.68, "PBEsol": 4.92}, "work_function_with_the_species_in_r²SCAN_eV": 3.59}, "lines": [{"line": "Si 2p3/2", "atom": "Si1", "which_is": "Si in C5H16NSi2, bonded to N and 2 C, and to 2 W of the surface", "atoms_like_it_with_itself": 1, "bond_lengths_ang": {"N": [1.82], "C": [1.9, 1.9], "surface W": [2.67, 3.06]}, "height_over_the_clean_face's_outermost_heavy_atom_ang": 2.3, "binding_energy_eV": {"r²SCAN": 100.26, "RPBE": 100.28, "PBEsol": 100.31}, "shifts": [{"from": "free SiMe3(NHSiMe3)'s Si bonded to N and 3 C", "eV": {"r²SCAN": -0.72, "RPBE": -0.85, "PBEsol": -0.66}, "initial-state_part_in_r²SCAN_eV": 1.97, "final-state_part_in_r²SCAN_eV": -2.69}], "in_r²SCAN": {"bader_charge_without_and_with_the_hole_e": [1.87, 1.2], "species'_gain_of_bader_electrons_with_the_hole": 0.91, "correction_for_the_hole's_images_already_included_eV": -0.01}}, {"line": "N 1s", "atom": "N2", "which_is": "N in C5H16NSi2, bonded to H and 2 Si, and to W of the surface", "atoms_like_it_with_itself": 1, "bond_lengths_ang": {"H": [1.02], "Si": [1.78, 1.82], "surface W": [2.26]}, "height_over_the_clean_face's_outermost_heavy_atom_ang": 2.4, "binding_energy_eV": {"r²SCAN": 398.26, "RPBE": 398.28, "PBEsol": 398.36}, "shifts": [{"from": "free SiMe3(NHSiMe3)'s N bonded to H and 2 Si", "eV": {"r²SCAN": 0.06, "RPBE": -0.07, "PBEsol": 0.09}, "initial-state_part_in_r²SCAN_eV": 2.61, "final-state_part_in_r²SCAN_eV": -2.55}], "in_r²SCAN": {"bader_charge_without_and_with_the_hole_e": [-1.9, -1.59], "species'_gain_of_bader_electrons_with_the_hole": 0.6, "correction_for_the_hole's_images_already_included_eV": -0.02}}, {"line": "C 1s", "atom": "C3", "which_is": "C in CH3, bonded to 3 H, and to 3 W of the surface", "atoms_like_it_with_itself": 1, "bond_lengths_ang": {"H": [1.11, 1.12, 1.13], "surface W": [2.26, 2.33, 2.51]}, "height_over_the_clean_face's_outermost_heavy_atom_ang": 1.7, "binding_energy_eV": {"r²SCAN": 284.41, "RPBE": 284.47, "PBEsol": 284.53}, "shifts": [{"from": "free SiMe3(NHSiMe3)'s C bonded to 3 H and Si", "eV": {"r²SCAN": -0.27, "RPBE": -0.41, "PBEsol": -0.19}, "initial-state_part_in_r²SCAN_eV": 2.9, "final-state_part_in_r²SCAN_eV": -3.17}], "in_r²SCAN": {"bader_charge_without_and_with_the_hole_e": [-0.64, -1.31], "species'_gain_of_bader_electrons_with_the_hole": 0.65, "correction_for_the_hole's_images_already_included_eV": 0.0}}, {"line": "Si 2p3/2", "atom": "Si4", "which_is": "Si in C5H16NSi2, bonded to N and 3 C", "atoms_like_it_with_itself": 1, "bond_lengths_ang": {"N": [1.78], "C": [1.86, 1.86, 1.87]}, "height_over_the_clean_face's_outermost_heavy_atom_ang": 3.5, "binding_energy_eV": {"r²SCAN": 101.05, "RPBE": 101.02, "PBEsol": 100.97}, "shifts": [{"from": "free SiMe3(NHSiMe3)'s Si bonded to N and 3 C", "eV": {"r²SCAN": 0.07, "RPBE": -0.1, "PBEsol": 0.0}, "initial-state_part_in_r²SCAN_eV": 1.85, "final-state_part_in_r²SCAN_eV": -1.78}], "in_r²SCAN": {"bader_charge_without_and_with_the_hole_e": [2.85, 2.1], "species'_gain_of_bader_electrons_with_the_hole": 0.52, "correction_for_the_hole's_images_already_included_eV": -0.07}}, {"line": "C 1s", "atom": "C5", "which_is": "C in C5H16NSi2, bonded to 3 H and Si", "atoms_like_it_with_itself": 5, "bond_lengths_ang": {"H": [1.09, 1.09, 1.1], "Si": [1.9]}, "height_over_the_clean_face's_outermost_heavy_atom_ang": 3.2, "binding_energy_eV": {"r²SCAN": 283.89, "RPBE": 283.91, "PBEsol": 283.92}, "shifts": [{"from": "free SiMe3(NHSiMe3)'s C bonded to 3 H and Si", "eV": {"r²SCAN": -0.78, "RPBE": -0.96, "PBEsol": -0.8}, "initial-state_part_in_r²SCAN_eV": 1.58, "final-state_part_in_r²SCAN_eV": -2.36}], "in_r²SCAN": {"bader_charge_without_and_with_the_hole_e": [-0.72, -1.41], "species'_gain_of_bader_electrons_with_the_hole": 0.6, "range_of_the_like_atoms'_initial-state_shifts_from_this_one_eV": [-0.12, 0.08], "correction_for_the_hole's_images_already_included_eV": -0.04}}, {"line": "W 4f7/2", "atom": "W6", "which_is": "surface W bonded to H and 10 W, and to C and Si of the species", "atoms_like_it_with_itself": 1, "bond_lengths_ang": {"H": [2.21], "W": "2.73 to 3.23", "species C": [2.51], "species Si": [2.67]}, "height_over_the_clean_face's_outermost_heavy_atom_ang": 0.1, "binding_energy_eV": {"r²SCAN": 31.21, "RPBE": 31.22, "PBEsol": 31.23}, "shifts": [{"from": "the substrate's own line", "eV": {"r²SCAN": -0.18, "RPBE": -0.17, "PBEsol": -0.16}, "initial-state_part_in_r²SCAN_eV": -0.05, "final-state_part_in_r²SCAN_eV": -0.13}], "in_r²SCAN": {"bader_charge_without_and_with_the_hole_e": [0.12, -0.49], "correction_for_the_hole's_images_already_included_eV": 0.0}}, {"line": "W 4f7/2", "atom": "W7", "which_is": "surface W bonded to H and 10 W, and to C of the species", "atoms_like_it_with_itself": 1, "bond_lengths_ang": {"H": [2.13], "W": "2.67 to 3.16", "species C": [2.33]}, "height_over_the_clean_face's_outermost_heavy_atom_ang": 0.0, "binding_energy_eV": {"r²SCAN": 31.21, "RPBE": 31.22, "PBEsol": 31.23}, "shifts": [{"from": "the substrate's own line", "eV": {"r²SCAN": -0.18, "RPBE": -0.17, "PBEsol": -0.16}, "initial-state_part_in_r²SCAN_eV": -0.06, "final-state_part_in_r²SCAN_eV": -0.12}], "in_r²SCAN": {"bader_charge_without_and_with_the_hole_e": [0.14, -0.44], "correction_for_the_hole's_images_already_included_eV": 0.0}}, {"line": "W 4f7/2", "atom": "W8", "which_is": "surface W bonded to 10 W, and to C of the species", "atoms_like_it_with_itself": 1, "bond_lengths_ang": {"W": "2.68 to 3.17", "species C": [2.26]}, "height_over_the_clean_face's_outermost_heavy_atom_ang": 0.0, "binding_energy_eV": {"r²SCAN": 31.16, "RPBE": 31.17, "PBEsol": 31.18}, "shifts": [{"from": "the substrate's own line", "eV": {"r²SCAN": -0.23, "RPBE": -0.22, "PBEsol": -0.21}, "initial-state_part_in_r²SCAN_eV": -0.13, "final-state_part_in_r²SCAN_eV": -0.1}], "in_r²SCAN": {"bader_charge_without_and_with_the_hole_e": [0.2, -0.39], "correction_for_the_hole's_images_already_included_eV": 0.0}}, {"line": "W 4f7/2", "atom": "W9", "which_is": "surface W bonded to 10 W, and to N of the species", "atoms_like_it_with_itself": 1, "bond_lengths_ang": {"W": "2.73 to 3.23", "species N": [2.26]}, "height_over_the_clean_face's_outermost_heavy_atom_ang": 0.1, "binding_energy_eV": {"r²SCAN": 31.32, "RPBE": 31.31, "PBEsol": 31.32}, "shifts": [{"from": "the substrate's own line", "eV": {"r²SCAN": -0.08, "RPBE": -0.08, "PBEsol": -0.07}, "initial-state_part_in_r²SCAN_eV": 0.08, "final-state_part_in_r²SCAN_eV": -0.16}], "in_r²SCAN": {"bader_charge_without_and_with_the_hole_e": [0.26, -0.34], "correction_for_the_hole's_images_already_included_eV": 0.0}}], "agreement_of_the_functionals": {"shifts_whose_sign_they_agree_on": 6, "shifts_whose_sign_they_disagree_on": 0, "other_shifts_within_0.1_eV_of_zero_in_one_or_more": 3, "their_mean_span": "0.11 eV, or 38% of the shifts' mean size"}, "clean_face's_top_atoms'_binding_energies_in_r²SCAN_eV": ["W bonded to 10 W, 0.0 Å deep: 31.16", "W bonded to 14 W, 2.2 Å deep: 31.40"], "structure": {"about": "In Å, with z along the outward normal. The atoms with lines are numbered, and the rest of the species and the slab's nearest atoms follow.", "cell_ang": [[10.951, 0.0, 0.0], [-3.65, 10.325, 0.0], [0.0, 0.0, 23.0]], "atoms": ["Si1 0.00 0.00 0.00", "N2 -0.72 -1.67 0.05", "C3 1.41 2.96 -0.62", "Si4 -1.97 -2.25 1.18", "C5 -1.23 1.14 0.89", "W6 1.05 1.06 -2.22", "W7 2.85 3.61 -2.32", "W8 0.09 3.67 -2.31", "W9 -0.83 -1.57 -2.21", "C 1.43 -0.21 1.23", "H 2.07 -1.05 0.92", "H 2.08 0.66 1.31", "H 1.03 -0.43 2.22", "H 1.43 1.91 -0.22", "H 0.63 3.49 -0.03", "H 2.39 3.39 -0.25", "H -1.54 0.71 1.84", "H -2.13 1.40 0.33", "H -0.72 2.09 1.10", "C -2.23 -4.08 0.90", "C -1.29 -2.06 2.91", "C -3.60 -1.36 1.04", "H -1.30 -4.63 0.76", "H -2.90 -4.30 0.05", "H -2.74 -4.50 1.77", "H -0.33 -2.58 3.02", "H -1.13 -1.02 3.20", "H -1.98 -2.51 3.63", "H -4.25 -1.75 1.83", "H -4.13 -1.58 0.10", "H -3.54 -0.28 1.14", "H 0.06 -2.31 0.16", "W -2.63 -4.13 -2.34", "W -3.56 -1.53 -2.33", "W 1.95 2.36 -4.50", "W -1.72 1.08 -2.29", "W 1.03 4.93 -4.49", "W -0.79 2.34 -4.47", "W -0.80 6.22 -2.32", "W 3.78 4.93 -4.50", "W -2.62 3.64 -2.33", "W 1.96 -1.51 -2.33", "W 5.58 3.61 -2.34", "W -1.72 -2.82 -4.49", "W 0.13 -4.14 -2.36", "W 3.81 1.02 -2.33", "W 0.11 -0.24 -4.48", "W 1.92 6.23 -2.35", "W -1.71 4.93 -4.50", "W 4.68 2.35 -4.49", "W 2.84 -0.23 -4.48", "W -2.61 -0.24 -4.47", "W 1.01 -2.81 -4.48", "W 4.67 -1.53 -2.33", "W 6.51 1.06 -2.33"]}, "run_times": ["the ground state of a slab in VASP, in PBEsol and then RPBE and then r²SCAN (92 atoms): 7,089 s on 16 vCPUs (AMD EPYC).", "a core hole of a slab in VASP, in PBEsol and then RPBE and then r²SCAN, 9 runs (92 atoms): 4,861 to 14,375 s each on 16 vCPUs (AMD EPYC, Intel Xeon)."]}